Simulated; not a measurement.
{"formula": "Tc3Se4I", "space_group": "P2_1/c", "property": "refractive index and optical absorption", "method": {"name": "r²SCAN+rVV10 by independent particles, moved to HSE06's gap, without excitons, local fields, phonons or spin–orbit coupling", "program": "dft", "known_error": "In our tests on 54 crystals with direct gaps over 1.2 eV, it missed the refractive index measured below the gap by 3% on average, while Abbe numbers were about a quarter too high, and absorption near the edge was often only half the measured."}, "notes": ["If p, d or f levels of I form a band edge, spin–orbit coupling mixes them, which can brighten a weak or forbidden transition, though not one that parity forbids, and can shrink the spread between polarisations.", "The onsets share the error of HSE06's gap. We have no test on such crystals, and in our tests on other compounds of early transition metals HSE06 was usually wider than the measured gap, mostly an edge of absorption, by 0.4 to 1.0 eV.", "The remaining notes are on the crystal's structure and ground state.", "With spin–orbit coupling a gap in r²SCAN+rVV10 is usually too narrow, so it needn't be nearer the real one than the gap without."], "caution": "Some of these results are doubtful; see the notes after them.", "values": {"refractive_index_at_long_wavelengths": 3.36, "electronic_permittivity": 11.3, "refractive_index_at_589_nm": 4.04, "refractive_index_at_589_nm_by_polarisation": {"at 54° from a": 3.72, "at 29° from c": 4.15, "along b": 4.23}, "birefringence_at_long_wavelengths": 0.205, "birefringence_at_589_nm": 0.514, "abbe_number": null, "onset_of_direct_absorption_at_1_per_μm_eV": 1.47, "onset_above_band_gap_eV": 0.02, "onset_of_direct_absorption_at_10_per_μm_eV": 2.0, "direct_absorption_at_589_nm_per_μm": 12, "efficiency_of_an_ideal_solar_cell_0.5_μm_thick_by_direct_absorption_percent": 31.5}, "structure": {"cell": {"a": 6.585, "b": 12.039, "c": 11.313, "beta": 115.6}, "sites": [["Tc", "4e", 0.0355, 0.1422, 0.4492], ["Tc", "4e", 0.0412, 0.0564, 0.6606], ["Tc", "4e", 0.3027, 0.5227, 0.0614], ["Se", "4e", 0.2215, 0.7102, 0.9584], ["Se", "4e", 0.2679, 0.0662, 0.3412], ["Se", "4e", 0.2996, 0.6029, 0.2634], ["Se", "4e", 0.3679, 0.1637, 0.6675], ["I", "4e", 0.112, 0.1335, 0.9084]], "relaxed_in": "r²SCAN+rVV10", "starting_structure": "a calculated one from the Materials Project"}, "ground_state": {"method": "r²SCAN+rVV10", "program": "dft", "energy_above_hull_meV_per_atom": 0, "magnetic_order": "none"}, "notes_on_the_results": {"notes": ["Every transition is moved up by 0.42 eV, which makes the least direct gap 1.45 eV, as in HSE06. That is also its band gap.", "The transition across r²SCAN+rVV10's least direct gap, at Γ, is weak: its Kane energy 2|p|²/m is 0.79 eV, as a mean over polarisations. That is summed over the 2 transitions within about 0.03 eV of the lowest. The first transition at that point whose mean Kane energy is 1 eV or more lies 1.15 eV higher.", "Some polarisation reaches 1 per μm at 1.45 eV, and at 1.60 eV all of them do, a spread of 0.15 eV. The first polarisation lies nearly perpendicular to the bc plane and the last along b, 90° apart.", "Up to 8 eV, the mean ε₂, smoothed by 0.1 eV, has a peak of 15 at 3.2 eV.", "Light of 589 nm lies above the direct gap, so the index there is the real part of a complex one, which we haven't tested and which can change fast with the wavelength. The mean index rises by 0.3557 from 656 to 486 nm, for an Abbe number of 8.5, which doesn't count, since the crystal absorbs at or near those wavelengths.", "Sunlight (AM1.5G) offers 30.9 mA/cm² above the band gap of 1.45 eV, of which a film 500 nm thick on a mirror, with no reflection at its front, absorbs 29.8. With only the radiative loss of a perfect absorber with that gap, a film's efficiency would be 31.5%.", "Spin–orbit coupling, which is left out, narrows the least direct gap by 0.18 eV, and may move the onsets by as much.", "The remaining notes are on the crystal's structure and ground state.", "The ground state's band edges weren't searched for again with spin–orbit coupling, so its gap with that may be too wide.", "At its size, the gap in r²SCAN+rVV10 is typically 20 to 40% too narrow, by our tests, and can be under half the real one."]}, "run_times": {"this_property": ["HSE06 single point with band energies (32 atoms, 12 k-points, bands at 7 k-points): 60 s on 32 vCPUs (AMD EPYC).", "r²SCAN+rVV10 single point with independent-particle optics (32 atoms, 24 k-points, 458 bands, k·p interpolation between the k-points): 79 s on 16 vCPUs (AMD EPYC).", "r²SCAN+rVV10 single point with independent-particle optics (32 atoms, 24 k-points, 1 k-point for the optics, 108 empty bands): 62 s on 16 vCPUs (AMD EPYC).", "Together these used 70 vCPU-minutes."]}}